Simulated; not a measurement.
{"formula": "LaMgCu2Ge2", "space_group": "P-3m1", "property": "plasma frequency and Fermi velocity", "method": {"name": "r²SCAN", "program": "The DFT code and BoltzTraP2 26.3.1", "known_error": "In our tests on 28 metals, its plasma frequencies missed the measured ones by 13% in the median and were mostly too high, most of all in the magnets Fe and FeSn, at 1.7 and 2.6 times the measured."}, "notes": ["BoltzTraP2 interpolated the bands from 214 irreducible k-points. The sums over the Fermi surface are at 300 K, without spin–orbit coupling. The plasma frequency is Drude's, unscreened. All electrons are taken to have one mean free path λ, which isn't calculated. Correlations that make electrons heavier are left out."], "structure": {"cell": {"a": 4.218, "c": 7.192}, "sites": [["La", "1a", 0, 0, 0], ["Mg", "1b", 0, 0, 0.5], ["Cu", "2d", "1/3", "2/3", 0.3301], ["Ge", "2d", "1/3", "2/3", 0.7236]], "relaxed_in": "r²SCAN", "starting_structure": "a calculated one from the Alexandria database"}, "values": {"plasma_frequency_eV": 4.44, "rms_fermi_velocity_1e5_m_per_s": 6.19, "resistivity_times_mean_free_path_1e-16_ohm_m2": 16.6, "lowest_plasma_frequency_eV": 4.32, "highest_plasma_frequency_eV": 4.67, "resistivity_times_mean_free_path_along_best_axis_1e-16_ohm_m2": 15.2, "resistivity_times_mean_free_path_along_worst_axis_1e-16_ohm_m2": 17.4}, "ground_state": {"method": "r²SCAN", "program": "dft", "energy_above_hull_meV_per_atom": 12, "magnetic_order": "none"}, "notes_on_the_results": {"notes": ["The plasma frequency is 4.32 eV in the ab plane and 4.67 along c, with a root mean square of 4.44. On their own k-mesh, these sums have 0.36 states per eV and atom at the Fermi level.", "The resistivity times λ is 17.4 × 10⁻¹⁶ Ω m² in the ab plane and 15.2 along c, with a harmonic mean of 16.6."]}, "run_times": {"this_property": ["r²SCAN single point with band energies, 2 runs (6 atoms, 450 k-points): 13 s (bands at 94 k-points) and 16 s (bands at 214 k-points) on 4 vCPUs (AMD EPYC).", "r²SCAN single point with band energies (6 atoms, 450 k-points, bands at 320 k-points): 10 s on 16 vCPUs (AMD EPYC).", "BoltzTraP2, band interpolation and Boltzmann transport, 2 runs (6 atoms, 5 bands): 9 s (94 irreducible k-points) and 10 s (214 irreducible k-points) on 4 vCPUs (AMD EPYC).", "Together these used 5.9 vCPU-minutes."]}}